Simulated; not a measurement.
{"formula": "C14H12N4PbS2", "space_group": "Pc", "property": "surface energy and band edges", "of": {"face": "(1 0 -2)", "terminations": ["H, with C (out of CN) at 0.57 Å, H at 0.76 Å, N at 0.86 Å, C at 0.99 Å, C at 1.56 Å, CH2 at 1.78 Å, C (out of CS) at 2.00 Å and H at 2.25 Å beneath it as cut", "S (out of CS), with C at 0.81 Å, N (out of CN) at 1.41 Å and Pb at 2.11 Å beneath it as cut"]}, "method": {"name": "r²SCAN+rVV10 on a slab", "program": "dft"}, "notes": ["The cut isn't flat, but goes round some atoms.", "The cut breaks 1.8 Pb–N (2.69 Å) bonds per nm², for the two new faces together.", "The slab's two sides differ, so its energy and stress are their means, and any pair of numbers is in the order of the terminations.", "The slab is bare and stoichiometric. A learned potential (PET-OMat) chose its cut.", "The values leave out spin–orbit coupling.", "The remaining notes are on the crystal's structure and ground state.", "The gap in r²SCAN+rVV10 is typically 20 to 30% too narrow, by our tests."], "caution": "Some of these results are doubtful; see the notes after them.", "structure": {"cell": {"a": 11.221, "b": 5.608, "c": 14.122, "beta": 118.69}, "sites": [["Pb", "2a", 0.0051, 0.0929, 0.0067], ["C", "2a", 0.1537, 0.4352, 0.7065], ["C", "2a", 0.1479, 0.4552, 0.4426], ["C", "2a", 0.2519, 0.2956, 0.787], ["C", "2a", 0.313, 0.2977, 0.2152], ["C", "2a", 0.3873, 0.3678, 0.8361], ["C", "2a", 0.4176, 0.4244, 0.2974], ["C", "2a", 0.4933, 0.2362, 0.9318], ["C", "2a", 0.4833, 0.303, 0.0341], ["C", "2a", 0.5821, -0.0185, 0.1781], ["C", "2a", 0.5963, 0.195, 0.1337], ["C", "2a", 0.692, 0.1099, 0.7695], ["C", "2a", 0.7232, 0.3051, 0.1844], ["C", "2a", 0.8199, 0.4075, 0.5075], ["C", "2a", 0.828, 0.201, 0.2748], ["N", "2a", 0.0869, 0.3638, 0.9212], ["N", "2a", 0.1826, 0.3637, 0.1709], ["N", "2a", 0.8134, 0.0029, 0.8174], ["N", "2a", 0.8556, 0.4171, 0.9824], ["H", "2a", 0.0473, 0.3865, 0.6705], ["H", "2a", 0.2218, 0.1364, 0.8138], ["H", "2a", 0.3337, 0.1341, 0.1844], ["H", "2a", 0.3845, 0.2463, 0.0237], ["H", "2a", 0.4796, 0.0435, 0.9191], ["H", "2a", 0.5212, 0.3588, 0.3325], ["H", "2a", 0.4862, 0.1142, 0.6417], ["H", "2a", 0.4875, 0.4973, 0.0418], ["H", "2a", 0.5948, 0.2801, 0.9445], ["H", "2a", 0.6841, 0.2739, 0.8068], ["H", "2a", 0.7403, 0.4724, 0.1543], ["H", "2a", 0.9269, 0.2855, 0.3155], ["S", "2a", 0.2266, 0.2026, 0.4653], ["S", "2a", 0.7708, 0.1665, 0.5415]], "relaxed_in": "r²SCAN+rVV10", "starting_structure": "a measured one from the Crystallography Open Database", "slab": {"atoms": 198, "thickness_A": 20.9, "surface_cell": {"a": 5.61, "b": 19.97, "gamma": 90.0}}}, "values": {"mean_surface_energy_J_per_m2": null, "ionisation_energy_eV": null, "electron_affinity_eV": null}, "ground_state": {"method": "r²SCAN+rVV10", "program": "dft", "energy_above_hull_meV_per_atom": 222, "magnetic_order": "none"}, "notes_on_the_results": {"notes": ["As cut, the slab has an electric field inside, from a polar cut or from charge that passes between its sides, and it wasn't relaxed. Another termination of this face needn't have one. Such a field tilts a slab's levels, and makes its energy depend on its thickness. So its figures are unreliable, and none is given as a value.", "The remaining notes are on the crystal's structure and ground state.", "Its volume ends 6% smaller than in the measured structure from which it began. The calculation leaves out thermal and zero-point expansion."], "on_the_method": {"known_error": "None applies, since it gives no value."}}, "run_times": {"this_property": ["The learned potential PET-OMat, first guess at the structure, which DFT may not use (66 atoms): 35 s on 4 vCPUs (AMD EPYC).", "The learned potential PET-OMat, screening and relaxations of candidate slabs, 9 runs: from 8 s (at most 128 atoms) to 19 min (at most 200 atoms, 11 faces) on 16 vCPUs, summing to 48 min.", "r²SCAN+rVV10 single point, 13 runs: from 14 s (66 atoms, 28 k-points) to 2.1 min (330 atoms, 4 k-points, cell with vacuum) on 16 vCPUs (AMD EPYC), summing to 11 min.", "r²SCAN+rVV10 relaxation in a fixed cell, 2 runs (6 k-points, cell with vacuum): 76 s (132 atoms, 10 steps) and 3.6 min (198 atoms, 16 steps) on 16 vCPUs (AMD EPYC).", "r²SCAN+rVV10 single point with band energies, 3 runs: from 12 s (66 atoms, 12 k-points, bands at 1 k-point) to 2.3 min (198 atoms, 8 k-points, bands at 18 k-points, cell with vacuum) on 16 vCPUs (AMD EPYC), summing to 2.7 min.", "HSE06 single point (66 atoms, 8 k-points): 26 s on 32 vCPUs (AMD EPYC).", "HSE06 single point (132 atoms, 3 k-points, cell with vacuum): 1.9 min on 16 vCPUs (AMD EPYC).", "Together these used 19 vCPU-hours.", "These runs were for 5 cuts of its faces together."]}}